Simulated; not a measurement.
{"formula": "InSe3", "space_group": "P1", "property": "point defect", "of": {"defect": "Sb on Se's site", "site": ["Se", "1a", 0.9793, 0.7258, 0.347]}, "method": {"name": "r²SCAN+rVV10 supercell at one k-point, searched from several starting structures in PBEsol, corrected for its size, and set against HSE06's band edges", "program": "VASP 6.6.1, with our DFT code for the band edges and the permittivity, and pydefect 0.10.1 for the correction", "known_error": "Twenty-four acceptors' levels were 0.26 eV from measured ones on average, and mostly too deep; formation energies were 0.5 eV off for Schottky and Frenkel pairs, nearly all in halides, and a like calculation of neutral oxygen vacancies was 0.8 eV off."}, "notes": ["Only the nearest neighbours are listed, so longer bonds may be left out."], "caution": "Some of these results are doubtful; see the notes after them.", "values": {"host_band_gap_eV": 1.4, "stable_charges": [1, -1], "further_charges_may_be_stable": true, "transition_levels": [{"charges": "+1/-1", "above_valence_band_eV": 0.65, "below_conduction_band_eV": 0.76}], "formation_energy_with_fermi_level_at_valence_band_top_eV": {"+1": 0.19, "-1": 1.48}, "formation_energy_with_fermi_level_in_mid_gap_eV": 0.78, "growth_for_these_energies": {"favours_the_defect": "most", "chemical_potentials_from_elements_at_0_K_eV": {"Sb": -0.78, "Se": 0.0}, "in_equilibrium_with": ["the phases into which the crystal would decompose, in its place", "elemental Se", "solid In₂Se₃ (structure by analogy)", "solid InSbSe₃ from the Materials Project"]}}, "structure": {"cell": {"a": 4.102, "b": 7.622, "c": 8.078, "alpha": 67.22, "beta": 84, "gamma": 81}, "sites": [["In", "1a", 0, 0, 0], ["In", "1a", 0.4339, 0.4613, 0.7293], ["Se", "1a", 0.2597, 0.8247, 0.5396], ["Se", "1a", 0.4144, 0.5359, 0.2465], ["Se", "1a", 0.4706, 0.2672, 0.5252], ["Se", "1a", 0.5559, 0.9015, 0.8641], ["Se", "1a", 0.9059, 0.3609, 0.9621], ["Se", "1a", 0.9793, 0.7258, 0.347]], "relaxed_in": "r²SCAN+rVV10", "starting_structure": "a calculated one from the Alexandria database"}, "ground_state": {"method": "r²SCAN+rVV10", "program": "our DFT code", "energy_above_hull_meV_per_atom": 85, "magnetic_order": "none"}, "notes_on_the_results": {"notes": ["Charges from +3 to −1 were calculated, in a supercell of 48 atoms whose images lie 10.9 Å apart. There, at one mean-value k-point, away from Γ, VASP relaxed 20 defect structures with PBEsol, and then, with r²SCAN+rVV10, the best at each charge that the defect held. A relaxation stops, often at its first step in the second functional, once it is predicted to gain under 4 meV more in the first or 8 meV in the second, and that gain is counted. One that runs out of steps may have up to 50 meV left. The size correction (after Kumagai and Oba) uses a static permittivity of 8.7 to 19.7 by axis. Of three sites it is on the one that is lowest at a charge of −1, by 0.94 and 1.01 eV in PBEsol. Its other charges were started only there, and on another site its levels may differ. Of the six sites that Se has, only three were calculated.", "Aligned by the mean electrostatic potential, HSE06's valence-band top lies 0.29 eV below r²SCAN+rVV10's, and its conduction-band bottom 0.21 eV above r²SCAN+rVV10's, whose gap is 0.90 eV with the supercell's settings. Unless it is said below, a deep level stays put while those edges move, so its depth changes by that edge's shift.", "The level (+1/−1) takes more than one electron at once (negative U), and there the charge 0 lies 0.24 eV higher with its hole self-trapped (and its self-interaction taken out).", "At a charge of −1, it has 2 Se at 2.62 Å and 1 In at 2.81 Å, where Se had 2 Se at 2.40 to 2.42 Å and 1 In at 2.77 Å. At a charge of +1, it has 3 Se at 2.57 to 2.74 Å, where Se had 2 Se at 2.40 to 2.42 Å and 1 In at 2.77 Å (of which 1 In is now 4.13 Å away), and lies 0.7 Å off the site, and one In atom has moved 2.0 Å away from the defect's site.", "These energies put the crystal 85 meV per atom above its competing phases of other formulas, so it is taken as level with them, which narrows the chemical potentials' range or fixes them.", "The following capture's numbers are only for information, and aren't settled, since one of its two states is never stable. At a charge of 0 the defect can capture an electron from the conduction-band bottom, which frees 0.99 eV. The atoms then move, by 4.4 amu^½ Å in mass-weighted distance, and give 0.30 eV to phonons, so the emission peaks at 0.69 eV. Of that relaxation, 0.08 eV is the correction for the cell's size, mostly for the ions' polarisation beyond it. The motion and its forces are only those within the cell. By the forces that set off that motion, the phonons' mean energy is 16 meV, and so the Huang–Rhys factor is 19. That makes the band 0.16 eV wide at half its height in the cold, and 0.30 eV at 300 K. The two states' parabolas cross 0.40 eV up, which is the classical barrier to capture without light. Any error in HSE06's gap passes into these energies. This capture is at the level (0/−1), 0.41 eV above the valence-band top and 0.99 eV below the conduction-band bottom. That isn't among the levels above, since the state at a charge of 0 misses being stable by 0.24 eV where it comes nearest. In that state the hole traps itself. It is shared by two Se, which close from 4.03 to 3.59 Å and hold 32% and 21% of its orbital.", "These further numbers aren't settled. A state at a charge of +2 isn't counted, since this method can't put a further, loosely held hole on the same footing as the trapped first one. If it is counted, then by r²SCAN+rVV10's own states, at +3, +2, +1, 0 and −1, without the trapped one, (+2/+1) lies 0.34 eV above the valence-band top.", "With the Fermi level at the valence-band top, the formation energy is 1.07 eV at a charge of 0. By these runs that charge is never stable.", "No growth is in equilibrium with so unstable a crystal. Its own atoms' chemical potentials are on average 0.08 eV higher than those that are used, and one element's may be many times that, which would shift the formation energies, but not the levels.", "The remaining notes are on the crystal's structure and ground state.", "Another structure of this formula, one from Alexandria in space group P1 too but with its atoms arranged differently, lies 22 meV per atom below the crystal.", "At its size, the gap in r²SCAN+rVV10 is typically 20 to 40% too narrow, by our tests, and can be under half the real one."]}, "run_times": {"this_property": ["Our DFT code, r²SCAN single point (8 atoms, 48 k-points): 16 s on 4 vCPUs (AMD EPYC).", "Our DFT code, r²SCAN single point (8 atoms, 180 k-points): 14 s on 16 vCPUs (AMD EPYC).", "Our DFT code, r²SCAN single point with band energies (8 atoms, 96 k-points, bands at 298 k-points): 22 s on 16 vCPUs (AMD EPYC).", "Our DFT code, r²SCAN single point with band energies (8 atoms, 96 k-points, bands at 22 k-points): 32 s on 4 vCPUs (AMD EPYC).", "Our DFT code, HSE06 single point with band energies (8 atoms, 72 k-points, bands at 5 k-points): 6.3 min on 16 vCPUs (Intel Xeon).", "Our DFT code, r²SCAN single point with band energies (8 atoms, 96 k-points, bands at 4 k-points): 28 s on 4 vCPUs (Intel Xeon).", "Our DFT code, r²SCAN DFPT Γ-point phonons, permittivity and Born charges with their ground state (8 atoms, 96 k-points, further k-points of its own for the field's response): 4.1 min on 16 vCPUs (Intel Xeon).", "pydefect, finite-size charge corrections, 35 runs: 2 to 4 s each on 4 vCPUs, summing to 81 s.", "Its runs, timed or not, include those on the perfect crystal, and any on an element, but not those behind its hull of competing phases."]}}